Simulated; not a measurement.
{"formula": "VFeCoZn", "space_group": "F-43m", "property": "optical response and colour of a metal", "method": {"name": "r²SCAN", "program": "dft", "known_error": "In our tests on 21 metals, its reflectance near 633 nm missed the measured one by 4 percentage points in the median, but by 19 to 28 in copper, TiN and AuAl₂, and in an earlier test by 38 in VN."}, "notes": ["The spectrum is that of independent particles, without local fields or spin–orbit coupling. The free electrons' damping isn't calculated, but taken as 0.1 eV. The transitions between bands are smeared by 0.1 eV, and their lifetimes, which would smooth peaks and dips, are left out.", "A reflectance is a flat surface's at normal incidence, and the colour is that of its mirror reflection in daylight. They and ε are means over polarisations. The film is free-standing and has that mean ε, and the sunlight is AM1.5G. The sphere is far smaller than the wavelength, and a value for a range is a mean over photon energy. The dip is the lowest clear local minimum from 390 to 750 nm, and its place is only rough.", "These are the figures of the magnetic order that is given, and can change much with that order. The plasma energy and colour can be far off if the moments are false. Its magnetic order, with its orbitals, has less symmetry than the structure, and so adds to any difference between polarisations. Domains, or warmth, would average that part out.", "The lowest plasmon is taken as the first energy at which ε₁ rises through zero with an ε₂ under 2, or under 5 if that zero is sharp. The strongest peak of energy loss can lie far higher. Over 8 eV ε₁ often grazes zero, so the plasmon can be many eV wide, and another zero could have counted. Its energy hasn't been tested against measurement.", "The remaining notes are on the crystal's structure and ground state.", "r²SCAN puts the magnetic metals Cr, Fe and Co too low in energy beside many of their compounds, so one that has been made can seem unstable, most of all where that element is among its competing phases.", "r²SCAN can give a metal moments that are too large, or that the real one lacks, and can choose the wrong order."], "caution": "The crystal's structure or ground state is in some doubt; see the notes after the results.", "values": {"unscreened_plasma_energy_of_free_electrons_eV": 2.89, "polarisation_of_plasmon_and_onset": "in the direction in which the crystal conducts best", "lowest_plasmon_eV": 15.94, "interband_onset_eV": null, "reflectance_percent": {"450 nm": 63, "550 nm": 58, "633 nm": 54, "650 nm": 55}, "permittivity_at_633_nm": {"ε1": 8.1, "ε2": 27}, "dip_in_reflectance": {"wavelength_nm": 620, "reflectance_percent": 54}, "interband_ε2": {"0.5 eV": 84, "0.75 eV": 38, "1 eV": 38, "1.25 eV": 34, "1.5 eV": 31, "2 eV": 27, "3 eV": 21, "5 eV": 7.6}, "colour_CIELAB": {"L*": 81, "a*": -2, "b*": -5, "C*": 5}, "sunlight_absorbed_by_an_opaque_piece_percent": 40, "daylight_through_a_10_nm_film_percent": 13, "width_of_hyperbolic_range_eV": null, "absorption_of_a_small_sphere_in_water_um2_per_um3": {"400 to 700 nm": 9.2, "700 to 1350 nm": 3.9}, "mean_interband_ε2_from_800_to_2500_nm": 40}, "structure": {"cell": {"a": 5.751}, "sites": [["V", "4a", 0, 0, 0], ["Fe", "4c", 0.25, 0.25, 0.25], ["Co", "4d", 0.75, 0.75, 0.75], ["Zn", "4b", 0.5, 0.5, 0.5]], "relaxed_in": "r²SCAN", "starting_structure": "a calculated one from the Open Quantum Materials Database"}, "ground_state": {"method": "r²SCAN", "program": "dft", "energy_above_hull_meV_per_atom": 110, "magnetic_order": "antiferromagnetic"}, "notes_on_the_results": {"notes": ["The free electrons' plasma energy is 2.89 eV (3.3 at 39° from a, 3.3 at 39° from b and 1.9 along c). The plasmon is given for light polarised in the direction in which the crystal conducts best. That polarisation's ε₁ first rises through zero at 1.10 eV, but with an ε₂ of 35 that is too damped to count as a plasmon. The lowest zero that is sharp, or has little loss, is the plasmon at 15.94 eV.", "Up to 8 eV, the mean ε₂ of the transitions between bands has a local peak of 34 at 2.4 eV. For light polarised in the direction in which the crystal conducts best, the ε₂ of the transitions between bands is already over 1 at 0.3 eV, the lowest energy that is looked at, so no onset is given. A clear window, in which it stays under 1 just above the plasmon, is looked for only where the plasmon lies under 5 eV.", "At 633 nm, depending on the polarisation, the reflectance runs from 52 to 59%, a contrast of 6 points by the unrounded values.", "The absorption of a small sphere of it in water has no strong, clear peak between 0.5 and 5 eV, but rises to 70 μm² per μm³ by 5 eV. The sphere's plasmon needs ε₁ near −3.5 and a small ε₂.", "From 0.3 eV, the lowest energy that is looked at, to 1.10 eV, ε₁ is negative for one polarisation and positive for another, and that is the widest of several such stretches. But to count as hyperbolic it has to be larger in size than ε₂ in both, and no such range is 0.05 eV wide. Within that stretch it comes nearest at 0.60 eV, where ε is −41 + 68i along b and 25 + 33i along c.", "The order of its spins splits polarisations that the structure makes alike, so its contrast between polarisations and any hyperbolic range may owe something to that order, and aren't given as values.", "The remaining notes are on the crystal's structure and ground state.", "In its magnetic order, a distortion strains the crystal by up to 1.7%, which is averaged out in the structure that is given."]}, "run_times": {"this_property": ["r²SCAN single point with independent-particle optics (8 atoms, 864 k-points, 122 bands, k·p interpolation between the k-points, spin-polarised): 4.2 min on 4 vCPUs (AMD EPYC)."]}}